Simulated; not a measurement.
{"formula": "Na2PaTi2S6", "space_group": "C2/m", "property": "plasma frequency and Fermi velocity", "method": {"name": "r²SCAN", "program": "The DFT code and BoltzTraP2 26.3.1", "known_error": "In our tests on 28 metals, its plasma frequencies missed the measured ones by 13% in the median and were mostly too high, most of all in the magnets Fe and FeSn, at 1.7 and 2.6 times the measured."}, "notes": ["BoltzTraP2 interpolated the bands from 7938 irreducible k-points. The sums over the Fermi surface are at 300 K, without spin–orbit coupling. The plasma frequency is Drude's, unscreened. All electrons are taken to have one mean free path λ, which isn't calculated. Correlations that make electrons heavier are left out.", "In reality an actinide's 5f bands are much changed by spin–orbit coupling and by correlation, which are left out, so these figures are only a rough guide wherever those bands reach the Fermi level.", "These are the figures of the magnetic order that is given, and can change much with that order.", "The remaining notes are on the crystal's structure and ground state.", "Few compounds of Pa have been made, so a missing competing phase is likelier than usual.", "A partly filled 5f shell has several states in r²SCAN, and a calculation can end in one that is up to 0.1 eV per atom above the lowest, with another gap and another ranking of the magnetic orders.", "r²SCAN puts the filled 5f levels of protactinium too high and the empty ones too low, which can close a gap.", "Without a U, r²SCAN can turn an insulating sulfide or selenide with moments into a metal, as r²SCAN did GaV₄S₈ in our tests, though most such metals had no gap in HSE06 either.", "r²SCAN can give a metal moments that are too large, or that the real one lacks, and can choose the wrong order."], "caution": "Some of these results are doubtful; see the notes after them.", "values": {"plasma_frequency_eV": 0.48, "rms_fermi_velocity_1e5_m_per_s": 1.02, "resistivity_times_mean_free_path_1e-16_ohm_m2": 228, "lowest_plasma_frequency_eV": 0.03, "highest_plasma_frequency_eV": 0.61, "resistivity_times_mean_free_path_along_best_axis_1e-16_ohm_m2": 149, "resistivity_times_mean_free_path_along_worst_axis_1e-16_ohm_m2": null}, "structure": {"cell": {"a": 6.349, "b": 11.126, "c": 7.071, "beta": 107.45}, "sites": [["Na", "4g", 0, 0.1645, 0], ["Pa", "2c", 0, 0, 0.5], ["Ti", "4h", 0, 0.3328, 0.5], ["S", "4i", 0.2788, 0, 0.2853], ["S", "8j", 0.2439, 0.175, 0.7142]], "relaxed_in": "r²SCAN", "starting_structure": "a calculated one from the Alexandria database"}, "ground_state": {"method": "r²SCAN", "program": "dft", "energy_above_hull_meV_per_atom": 22, "magnetic_order": "antiferromagnetic", "kind_of_order_is_decided_in_this_method": false}, "notes_on_the_results": {"notes": ["The plasma frequency is 0.61 eV along a, 0.57 along b and 0.03 normal to the ab plane, with a root mean square of 0.48. On their own k-mesh, these sums have 0.19 states per eV and atom at the Fermi level.", "The resistivity times λ is 149 × 10⁻¹⁶ Ω m² along a, 156 along b and 38000 normal to the ab plane, with a harmonic mean of 228. A product of over 999 isn't given as a value, since it is only rough, and the k-mesh's noise can make it far too low.", "A plasma frequency under 0.2 eV may be mostly the k-mesh's noise.", "In this method it has few carriers, whose number rests on a slight overlap of the bands, so these figures are only rough.", "The remaining notes are on the crystal's structure and ground state.", "The ground state's moments on protactinium are the spins alone, without the orbital moments that spin–orbit coupling brings. The real moments on protactinium, and their order, may be quite different, or they may vanish.", "The magnetic order is undecided, since the lowest states are too close to rank with confidence."]}, "run_times": {"this_property": ["r²SCAN single point with band energies, 28 runs (22 atoms, 256 k-points, spin-polarised): from 73 s (bands at 55 k-points) to 4.8 min (bands at 611 k-points) on 16 vCPUs, summing to 75 min.", "BoltzTraP2, band interpolation and Boltzmann transport, 5 runs (22 atoms, 12 bands): from 3 s (55 irreducible k-points) to 47 s (2,638 irreducible k-points) on 4 vCPUs (AMD EPYC), summing to 64 s.", "BoltzTraP2, band interpolation and Boltzmann transport (22 atoms, 12 bands, 7,938 irreducible k-points): 1.7 min on 32 vCPUs (AMD EPYC).", "Together these used 21 vCPU-hours."]}}